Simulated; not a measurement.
{"formula": "SrMgSn2", "space_group": "P4/mmm", "property": "relaxed structure and formation energy", "method": {"name": "r²SCAN", "program": "dft", "known_error": "On alloys and other crystals with few anions or none in our tests, it missed measured formation enthalpies by 0.05 eV per atom and volumes by 1.5% on average. Its competing phases and elements may have used any of our builds. Put on one zero, their energies agreed within 0.13 meV per atom in nine of ten, but about one magnetic run in fifty ended in another state."}, "notes": ["A learned potential took the relaxation's first steps, and DFT finished it. No distortion of lower symmetry was looked for, except any that an order of spins or orbitals brings, so the crystal may be unstable against one.", "The values with spin–orbit coupling rest on a further run, with no atom moved. All the others leave it out.", "The hull is built from a list of measured and predicted phases of these elements, in the same method. Most of those were relaxed by a learned potential and then loosely by DFT, which in a few left the potential's cell as it was.", "The states at the Fermi level are averaged over about 0.1 eV.", "The formation energy is relative to fcc Sr (ferromagnetic in r²SCAN, unlike the real metal; the moments lower that metal by about 8 meV per Sr atom), hcp Mg and grey Sn.", "Our list of phases has no other structure of this formula, so none was compared.", "r²SCAN puts grey tin, the reference for Sn, about 0.1 eV per atom too far below white tin, the metal (against the real difference in Mehl et al., arXiv:2010.07168). So a metal's formation energy can be about 0.1 eV too high for each Sn atom, as our fit to measured intermetallics also finds, with a wide scatter. That changes its energy above the hull only where elemental Sn is a competing phase."], "structure": {"cell": {"a": 4.883, "c": 4.626}, "sites": [["Sr", "1a", 0, 0, 0], ["Mg", "1c", 0.5, 0.5, 0], ["Sn", "2e", 0, 0.5, 0.5]], "relaxed_in": "r²SCAN", "before_relaxation": {"source": "a calculated one from the Alexandria database", "space_group": "P4/mmm", "cell": {"a": 4.883, "c": 4.675}, "sites": [["Sr", "1a", 0, 0, 0], ["Mg", "1c", 0.5, 0.5, 0], ["Sn", "2e", 0, 0.5, 0.5]]}}, "values": {"formation_energy_eV_per_atom": -0.377, "energy_above_hull_meV_per_atom": 166, "cohesive_energy_eV_per_atom": 2.88, "band_gap_eV": 0.0, "states_at_fermi_level_per_eV_per_atom": 0.38, "unenhanced_sommerfeld_coefficient_mJ_per_K2_per_mol_of_atoms": 0.89, "density_g_per_cm3": 5.26, "volume_Å3_per_atom": 27.58, "magnetic_order": "none", "formation_energy_with_spin_orbit_eV_per_atom": -0.378, "band_gap_with_spin_orbit_eV": 0.0, "states_at_fermi_level_with_spin_orbit_per_eV_per_atom": 0.37, "dimensions_of_bonding": 3, "is_polar": false, "nearest_neighbours_Å": {"Mg–Sn": 3.36, "Sr–Sn": 3.36}, "neighbours": {"Sr": "8 Sn at 3.36 Å and 4 Mg at 3.45 Å", "Mg": "8 Sn at 3.36 Å and 4 Sr at 3.45 Å", "Sn": "4 Sr at 3.36 Å, 4 Mg at 3.36 Å and 4 Sn at 3.45 Å [cuboctahedron]"}, "lowest_mixture_of_other_formulas": [{"formula": "SrMg2Sn2", "space_group": "I4/mmm", "share_of_atoms": 0.625, "formation_energy_eV_per_atom": -0.506, "structure_is_from": "OQMD"}, {"formula": "SrSn2", "space_group": "P6_3mc", "share_of_atoms": 0.375, "formation_energy_eV_per_atom": -0.604, "structure_is_by_analogy": true}], "energy_above_that_mixture_meV_per_atom": 166}, "notes_on_the_results": {"notes": ["No moments survive from a start with parallel spins."]}, "run_times": {"relaxation_and_ground_state": ["The learned potential PET-MAD, first guess at the structure, which DFT may not use (4 atoms): 13 s on 4 vCPUs (AMD EPYC).", "r²SCAN single point, 3 runs (4 atoms): from 5 s (5×5×5 k-mesh, spin-polarised) to 5 s (288 k-points, light settings) on 4 vCPUs, summing to 15 s.", "r²SCAN relaxation (4 atoms, 360 k-points, 4 steps): 13 s on 4 vCPUs (Intel Xeon).", "r²SCAN relaxation (4 atoms, 1,936 k-points, 5 steps): 16 s on 16 vCPUs (Intel Xeon).", "r²SCAN single point with band energies (4 atoms, 384 k-points, bands at 194 k-points): 10 s on 4 vCPUs (Intel Xeon).", "r²SCAN single point with density of states (4 atoms, 1,372 k-points): 25 s on 4 vCPUs (Intel Xeon).", "r²SCAN+SOC single point with density of states (4 atoms, 1,372 k-points): 9 s on 16 vCPUs (AMD EPYC).", "Together these used 12 vCPU-minutes."]}}